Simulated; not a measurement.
{"step": "Mo(CH2CHCH2)Cp(CO)2* → Mo(CH2CHCH2)Cp(CO)* + CO*", "covered_by": "CH2CHCH2*, 5 in the cell, or 2.9 a nm²", "abbreviations": {"Cp": "cyclopentadienyl, C5H5"}, "face": "Mo(110)", "about": "Part of a network of reactions for the thermal atomic layer deposition of Mo on itself. The slab was cut from the crystal at rev-vdW-DF2's lattice (a = 3.149 Å), and is 6.7 Å thick, with its lowest 50% of atoms held. In rev-vdW-DF2's tests of this slab with Cl, CO and an adatom, a finer k-mesh than the energies' moved an energy of adsorption by up to 0.03 eV (1.5%), a wider cell (where the site was the same) by 0.02 eV (0.8%), and more held layers by 0.02 eV (0.9%), where the percentages are of those energies' mean size. ", "method": "Plane-wave PAW DFT in our DFT code. rev-vdW-DF2 made the structures and vibrations, from starts that learned potentials proposed, and r²SCAN+rVV10, optB88-vdW and RPBE are single points on those structures. optB88-vdW is close kin to rev-vdW-DF2, so their agreement shows little. RPBE has no dispersion, so it binds large fragments too weakly, to the slab and to each other. A star marks what is adsorbed. Energies are electronic, with no zero-point energy unless they say so. PET-MAD ran with D3 dispersion. The slab is Mo100, with its lowest 50 atoms held, in a cell of 1.75 nm² by 25 Å, with a dipole correction. Its k-mesh is 2×2 shifted for structures and 3×3 for energies, which are extrapolated from a Gaussian smearing of 0.2 eV. Each energy had a search for lower electronic states. rev-vdW-DF2's also tested for a magnet, and the other methods have spin only where it found one. In a bond or a structure the slab's atoms are marked (s) and the layer's (l), and z is from the slab's highest atom under the layer alone. Atoms count as bonded within 1.22 times the sum of their covalent radii plus 0.1 Å, and hollows of different stacking aren't told apart. Wavenumbers are with the slab held still, so by the reduced mass the stretch of a bond to one of its atoms is too low, by up to about half where that atom is much the lighter. The layer is held still too, so the stretch of a heavy atom's bond to one of its light atoms can be several times too low. The layer's copies are spectators, and whatever the equation names is added to them. Every structure has that same count, which stay whole on the slab but are arranged anew, and its energy is taken against the layer alone, as its own search arranged it, which needn't be the lowest way. What is added can squeeze the spectators into the rest of a small cell, which can cost more than on a wide face at this coverage. Only a metal atom that is added, bare or in a complex, may bond to spectators, and not if one of its ligands is their like. Any other bond to one counts as another species, and so as another step. Whether such a layer would form, or last at a process's temperature, isn't tested here. Each reactant and product is at its lowest found, in a cell of its own with the whole layer. But Mo(CH2CHCH2)Cp(CO)2* was sought by landing the free molecule, so a lower form may lie behind a barrier. A path may pass through such a form, and the values still count from the given one.", "the_layer_alone_in_rev-vdW-DF2": {"copies_by_their_bonds": {"C to 1 Mo; C to 2 Mo; C to 3 Mo; H to 1 Mo (×2)": 5}}, "search": "The learned potential PET-MAD began 18 scans and 40 guesses with the bonds half made, tried tops in 64 further arrangements of the spectators, and refined the lowest. DFT tried 4 of its lowest paths, and a lower one may exist. Moves between sites, of the spectators too, are taken to be faster than the step.", "known_errors": ["Against 15 barriers of small molecules on Ru, Rh, Ir and NiAl, derived from measurements (three are those of functionals that match molecular beams, one of them RPBE), the mean absolute error was 0.41 eV (46% of the mean size) in rev-vdW-DF2, 0.50 (55%) in r²SCAN+rVV10, 0.35 (39%) in optB88-vdW and 0.16 (18%) in RPBE. On average rev-vdW-DF2 put the 7 from the gas 0.56 eV (77%) too low, the 5 splittings on the surface 0.29 eV (31%) too low and the 3 recombinations 0.28 eV (22%) too high. In rev-vdW-DF2, 29 differences between them of over 0.2 eV (0.87 on average) were 58% off, and 86% had the right sign. So rev-vdW-DF2 missed our pass mark (0.2 eV and 25%, with differences under 50% off and 85% right in sign). RPBE met it. Trends between faces are barely tested. No measured case had a halogen, a precursor or a large ligand, or was on Mo or a silicide.", "In all 26 whole reactions that were checked against tabulated enthalpies (of metal halides, carbonyls and RuO₄), all four methods put the way from the gaseous precursor to the film too far uphill, by a mean 1.6 to 1.9 eV a molecule (47% to 57% of the mean size). Their spread doesn't show this error, and how it's shared among the steps is unknown.", "That check is of clean faces. Among spectators only two values were checked, water's binding among O on Ru and CO's barrier to burning among O on Rh (with 0.44 of a layer, against the measured 0.5), and the mean absolute error was 0.18 eV (20% of the mean size) in rev-vdW-DF2, 0.33 (37%) in r²SCAN+rVV10, 0.18 (21%) in optB88-vdW and 0.27 (30%) in RPBE. These are too few for a pass.", "A lower arrangement may exist. A fragment that is no step's reactant has seldom had such a start.", "Of 161 random states and tops on covered faces, a search twice as long from another seed found one lower by over 0.1 eV for 29 (18%), by 1.12 eV at most, and only a higher one for 25. It found one for 1 of the 2 that had none.", "In 14 random cases with no spin in the narrower cells, VASP's r²SCAN+rVV10 gave the saddles' heights over their two ends within 0.008 eV of this program's on average (1.0% of their mean size), and 0.04 eV at worst."], "outcome": "On the lowest proposed path DFT couldn't converge this step's saddle, so the barrier is only an estimate, which may be too high or too low. The top is no stationary point: DFT relaxed it with its reacting coordinates held where PET-MAD's path was highest, and with springs on any other bond within the adsorbate that was about to part. ", "top_above_the_reactants_eV": {"clean": {"rev-vdW-DF2": 0.38, "r²SCAN+rVV10": 0.42, "optB88-vdW": 0.35, "RPBE": 0.4}}, "top_above_the_free_molecule_eV": {"clean": {"rev-vdW-DF2": -4.79, "r²SCAN+rVV10": -5.32, "optB88-vdW": -4.5, "RPBE": -1.93}}, "entrance": "PET-MAD pressed the molecule through the layer onto the slab and lifted it off in several ways, and DFT relaxed only the highest point of the lowest one or two, with the height of its centre held and springs that keep its bonds from stretching far, which can raise it. A point whose layer then moved by over 0.8 Å is passed over, so the easiest way in may be lower. It lay 4.6 Å from the slab, and at -0.05 eV against the free molecule in rev-vdW-DF2. So no clear barrier over the gas was seen, but the potential may hide one further in.", "in_rev-vdW-DF2": {"apart": {"Mo(CH2CHCH2)Cp(CO)2*": "Mo to 4 Mo; C to 2 Mo (×2); C to 1 Mo; C to 3 Mo (×2); O to 1 Mo; O to 2 Mo"}, "at_the_top": {"bonds_to_the_slab_Å": {"Mo1–Mo(s)": [2.63, 2.96, 3.12, 3.39], "C2–Mo(s)": [2.28, 2.48], "C5–Mo(s)": [2.16], "C7–Mo(s)": [2.31, 2.4], "C20–Mo(s)": [1.97, 2.37, 2.61], "O21–Mo(s)": [2.4], "C22–Mo(s)": [2.1, 2.35, 2.39], "O23–Mo(s)": [2.19, 2.32]}, "own_bonds_Å": {"Mo1–C5": 2.38, "C2–C5": 1.51, "C5–C7": 1.52, "Mo1–C10": 2.46, "Mo1–C12": 2.44, "C10–C12": 1.41, "Mo1–C14": 2.38, "C12–C14": 1.43, "Mo1–C16": 2.35, "C14–C16": 1.42, "Mo1–C18": 2.39, "C10–C18": 1.43, "C16–C18": 1.43, "C20–O21": 1.25, "Mo1–C22": 2.01, "C22–O23": 1.35}, "bader_charge_e": -2.8, "bader_charges_e": {"Mo1": 0.97, "C2": -0.36, "C5": -0.38, "C7": -0.37, "C10": -0.11, "C12": -0.1, "C14": -0.12, "C16": -0.14, "C18": -0.16, "C20": 0.12, "O21": -1.16, "C22": -0.23, "O23": -1.11}, "work_function_eV": {"the_layer_alone": 3.57, "with_it": 3.53}, "wavenumbers_cm-1": "21 71 97 103 138 151 155 169 174 219 242 252 278 286 297 308 322 335 360 362 384 396 431 443 479 569 576 580 585 603 692 776 807 816 821 824 852 887 904 912 954 998 1010 1028 1050 1053 1060 1095 1114 1119 1142 1249 1341 1349 1364 1369 1412 1416 1433 2841 2887 2901 2977 3058 3119 3137 3145 3155 3178", "to_the_nearest_spectators_Å": ["H3–H(l) 1.90", "O23–H(l) 2.32", "O21–H(l) 2.38"]}}, "notes": ["In RPBE the reactant lies above the free molecule at this structure, so barriers and rates from that state mean little there."], "doubts": ["Some of these results are doubtful; see the notes after them."], "notes_on_the_results": {"doubts": ["In rev-vdW-DF2 1 of 4 starts of Mo(CH2CHCH2)Cp(CO)2* didn't stay as they were. The lowest of those became MoCp(CO)2* + CH2CHCH2*, 0.14 eV below the given state, which may be short-lived.", "On PET-MAD 19 of 112 starts of Mo(CH2CHCH2)Cp(CO)2* on the clean face broke up, so it may split as it lands. Its state is only the lowest that stayed whole."]}, "run_times": ["a search for a fragment's layers with the learned potential PET-MAD (188 atoms): 5,809 s on 16 vCPUs (Intel Xeon).", "anneals by molecular dynamics, and relaxations with a learned potential, and not DFT (140 atoms): 139 s on one shared H100.", "relaxations with a learned potential, and not DFT (140 atoms): 2 s on one shared H100.", "rev-vdW-DF2 relaxation of a slab in our DFT code, 5 runs (140 atoms): 140 to 837 s each on 16 vCPUs (AMD EPYC, Intel Xeon).", "rev-vdW-DF2 single point on a slab in our DFT code, with a search for lower electronic states, 2 runs (140 atoms): 127 to 727 s each on 16 vCPUs (AMD EPYC, Intel Xeon).", "a search for a fragment's poses with the learned potential PET-MAD (123 atoms): 1,533 s on 16 vCPUs (AMD EPYC).", "a search for a step's saddles with the learned potential PET-MAD, 2 runs (123 to 163 atoms): 1,492 to 3,997 s each on 16 vCPUs (AMD EPYC).", "a search for a fragment's poses among spectators with the learned potential PET-MAD (163 atoms): 1,468 s on 16 vCPUs (AMD EPYC).", "rev-vdW-DF2 search for a saddle and its ends in our DFT code, with the learned potential PET-MAD choosing the steps (163 atoms): 14,215 s on 16 vCPUs (Intel Xeon).", "r²SCAN+rVV10 single point on a slab in our DFT code, with a search for lower electronic states, 2 runs (140 to 163 atoms): 566 to 908 s each on 16 vCPUs (AMD EPYC, Intel Xeon).", "optB88-vdW single point on a slab in our DFT code, with a search for lower electronic states, 2 runs (140 to 163 atoms): 177 to 305 s each on 16 vCPUs (AMD EPYC, Intel Xeon).", "RPBE single point on a slab in our DFT code, with a search for lower electronic states, 2 runs (140 to 163 atoms): 87 to 159 s each on 16 vCPUs (AMD EPYC).", "a run of our DFT code that needed more memory (163 atoms): 441 s on 16 vCPUs (AMD EPYC).", "rev-vdW-DF2 single point on a slab in our DFT code, with a search for lower electronic states (163 atoms): 272 s on 32 vCPUs (AMD EPYC).", "rev-vdW-DF2 force constants of an adsorbate by finite differences in our DFT code, 4 runs (163 atoms): 1,209 to 3,620 s each on 16 vCPUs (AMD EPYC, Intel Xeon)."]}